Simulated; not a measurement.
{"formula": "BaSc2Te4", "space_group": "Pnma", "property": "point defect", "of": {"defect": "N on Te's site", "site": ["Te", "4c", 0.0882, 0.25, 0.5738]}, "method": {"name": "HSE06 supercell at one k-point, with the atoms held where r²SCAN+rVV10 left them after a search in PBEsol, and corrected for its size", "program": "VASP 6.6.1, with our DFT code for the band gap and the permittivities, and pydefect 0.10.1 for the correction"}, "notes": ["Charges from +1 to −1 were calculated, in a supercell of 84 atoms whose images lie 12.9 Å apart. There, at one mean-value k-point, away from Γ, VASP relaxed twelve defect structures with PBEsol, and then, with r²SCAN+rVV10, the best at each charge that the defect held. A relaxation stops, often at its first step in the second functional, once it is predicted to gain under 4 meV more in the first or 8 meV in the second, and that gain is counted. One that runs out of steps may have up to 50 meV left. The size correction (after Kumagai and Oba) uses a static permittivity of 16 to 20 by axis. Of three sites it is on the one that is lowest at a charge of −1, by 0.08 and 0.93 eV in PBEsol. Its other charges were started only there, and on another site its levels may differ. Of the four sites that Te has, only three were calculated.", "Only the nearest neighbours are listed, so longer bonds may be left out.", "A shallow level's depth isn't the hybrid's own, since the model takes its mass and permittivity from the study in r²SCAN.", "The remaining notes are on the crystal's structure and ground state.", "Without spin–orbit coupling, a narrow gap in r²SCAN+rVV10 of a compound of Sb, Te, Hg or Tl can be too wide as well as too narrow.", "With spin–orbit coupling a gap in r²SCAN+rVV10 is usually too narrow, so it needn't be nearer the real one than the gap without."], "caution": "Some of these results are doubtful; see the notes after them.", "structure": {"cell": {"a": 13.349, "b": 4.284, "c": 15.595}, "sites": [["Ba", "4c", 0.2374, 0.25, 0.1718], ["Sc", "4c", 0.0561, 0.25, 0.3904], ["Sc", "4c", 0.0804, 0.25, 0.9035], ["Te", "4c", 0.0882, 0.25, 0.5738], ["Te", "4c", 0.297, 0.25, 0.8502], ["Te", "4c", 0.3781, 0.25, 0.5264], ["Te", "4c", 0.4716, 0.25, 0.2845]], "relaxed_in": "r²SCAN+rVV10", "starting_structure": "a calculated one from the Materials Project"}, "values": {"host_band_gap_eV": 1.04, "stable_charges": [0, -1], "transition_levels": [{"charges": "0/-1", "above_valence_band_eV": 0.02, "below_conduction_band_eV": 1.02, "kind": "shallow acceptor"}]}, "ground_state": {"method": "r²SCAN+rVV10", "program": "our DFT code", "energy_above_hull_meV_per_atom": 0, "magnetic_order": "none"}, "notes_on_the_results": {"notes": ["VASP then ran HSE06 on two of the defect's structures and on the perfect cell, with the atoms held. Those are the states that were stable in r²SCAN or might become so, and the hybrid hasn't tested any other charge. The valence-band top is the perfect cell's highest level, moved by r²SCAN's step from its k-point to the true top, and the gap of 1.0 eV is HSE06's by our DFT code. These values leave out spin–orbit coupling, which narrows the ground state's gap by 0.22 eV.", "As the Fermi level rises through the gap, the defect's charge goes from 0 to −1. (0/−1) is shallow: no deeper state of its hole was found, and a hydrogen-like model with a calculated band mass of 0.45 free-electron masses binds it by roughly 0.019 eV. No positive state was found to be stable in the gap.", "Counting from the valence-band top, the study from r²SCAN+rVV10's energies, in the same gap, has (0/−1) shallow, about 0.019 eV from the valence-band top by a hydrogen-like model.", "At a charge of −1, it has 3 Sc at 2.01 to 2.04 Å, where Te had 3 Sc at 2.89 to 2.93 Å and 2 Ba at 3.51 Å (of which 2 Ba are now 4.15 Å away), and lies 0.7 Å off the site.", "In HSE06 some of the charge is in a band at a charge of 0, so that state is left out.", "These further numbers aren't settled. A state at a charge of 0 isn't counted, since some of the charge is in a band. If it is counted, then by HSE06's own states, at 0 and −1, (0/−1) lies 0.06 eV inside the valence band. The energy of so spread a hole depends on the cell. At its one k-point, the perfect crystal's highest filled level lies 0.23 eV below the valence-band top, and the hole gains up to 0.05 eV by exchange with itself.", "The remaining notes are on the crystal's structure and ground state.", "The ground state's band edges weren't searched for again with spin–orbit coupling, so its gap with that may be too wide."], "on_the_method": {"known_error": "Only two deep acceptors' levels were checked, which were 0.06 and 0.13 eV deeper than measured."}}, "run_times": {"this_property": ["Our DFT code, r²SCAN single point, 2 runs (28 atoms): 23 s (12 k-points) and 91 s (60 k-points) on 4 vCPUs (Intel Xeon).", "Our DFT code, r²SCAN single point with band energies (28 atoms, 24 k-points, bands at 63 k-points): 4 s on one H100 GPU.", "Our DFT code, r²SCAN single point with band energies (28 atoms, 24 k-points, bands at 4 k-points): 67 s on 4 vCPUs (Intel Xeon Platinum 8375C).", "Our DFT code, HSE06 single point with band energies (28 atoms, 10 k-points, bands at 1 k-point): 4.8 min on 32 vCPUs (AMD EPYC).", "Our DFT code, r²SCAN single point with band energies (28 atoms, 24 k-points, bands at 4 k-points): 16 s on 16 vCPUs (AMD EPYC).", "Our DFT code, r²SCAN DFPT Γ-point phonons, permittivity and Born charges with their ground state (28 atoms, 60 k-points, further k-points of its own for the field's response): 9.6 min on 16 vCPUs (AMD EPYC).", "pydefect, finite-size charge corrections, 13 runs: 2 to 4 s each on 4 vCPUs, summing to 32 s.", "Its runs, timed or not, include those on the perfect crystal, and the semilocal search for the defect's structures."]}}